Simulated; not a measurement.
{"formula": "Cs2HgI4", "space_group": "P2_1/m", "property": "refractive index and optical absorption", "method": {"name": "r²SCAN+rVV10 by independent particles, moved to HSE06's gap, without excitons, local fields, phonons or spin–orbit coupling", "program": "dft", "known_error": "In our tests on 54 crystals with direct gaps over 1.2 eV, it missed the refractive index measured below the gap by 3% on average, while Abbe numbers were about a quarter too high, and absorption near the edge was often only half the measured."}, "notes": ["If p, d or f levels of Hg and I form a band edge, spin–orbit coupling mixes them, which can shrink the spread between polarisations.", "The onsets share the error of HSE06's gap. In our tests on 150 semiconductors to which it gave 1 to 4 eV, HSE06 missed the measured gap by 0.3 eV on average, and was up to about 1 eV too narrow in ionic ones.", "The remaining notes are on the crystal's structure and ground state.", "A measured crystal that otherwise matches it is reported with a distortion to a lower symmetry, which the calculated one lacks.", "The gap of a halide in r²SCAN+rVV10 is typically 25 to 35% too narrow, by our tests.", "With spin–orbit coupling a gap in r²SCAN+rVV10 is usually too narrow, so it needn't be nearer the real one than the gap without."], "caution": "Some of these results are doubtful; see the notes after them.", "values": {"refractive_index_at_long_wavelengths": 1.96, "electronic_permittivity": 3.83, "refractive_index_at_589_nm": 2.06, "refractive_index_at_589_nm_by_polarisation": {"at 24° from c": 2.03, "at 45° from a": 2.05, "along b": 2.11}, "birefringence_at_long_wavelengths": 0.033, "birefringence_at_589_nm": 0.078, "abbe_number": 9.7, "onset_of_direct_absorption_at_1_per_μm_eV": 2.85, "onset_above_band_gap_eV": 0.02, "onset_of_direct_absorption_at_10_per_μm_eV": 3.35, "direct_absorption_at_589_nm_per_μm": 0, "efficiency_of_an_ideal_solar_cell_0.5_μm_thick_by_direct_absorption_percent": 6.3}, "structure": {"cell": {"a": 7.736, "b": 8.291, "c": 10.994, "beta": 110.5}, "sites": [["Cs", "2e", 0.1578, 0.25, 0.4643], ["Cs", "2e", 0.7075, 0.25, 0.9084], ["Hg", "2e", 0.5906, 0.25, 0.2779], ["I", "2e", 0.2143, 0.25, 0.1364], ["I", "2e", 0.6907, 0.25, 0.5531], ["I", "4f", 0.235, 0.0169, 0.7863]], "relaxed_in": "r²SCAN+rVV10", "starting_structure": "a measured one from the Crystallography Open Database"}, "ground_state": {"method": "r²SCAN+rVV10", "program": "dft", "energy_above_hull_meV_per_atom": 0, "magnetic_order": "none"}, "notes_on_the_results": {"notes": ["Every transition is moved up by 0.59 eV, which makes the least direct gap 2.82 eV, as in HSE06. That is also its band gap.", "The transition across r²SCAN+rVV10's least direct gap, at Γ, is allowed: its Kane energy 2|p|²/m is 1.88 eV, as a mean over polarisations.", "Some polarisation reaches 1 per μm at 2.82 eV, and at 3.28 eV all of them do, a spread of 0.46 eV. The first polarisation lies along b and the last at 50° from a, 90° apart.", "Up to 10 eV, the mean ε₂, smoothed, has peaks of 2.3 at 4.0 eV, 2.3 at 5.3 eV and 5.9 at 7.0 eV.", "Sunlight (AM1.5G) offers 2.9 mA/cm² above the band gap of 2.82 eV, of which a film 500 nm thick on a mirror, with no reflection at its front, absorbs 2.7. With only the radiative loss of a perfect absorber with that gap, a film's efficiency would be 6.3%.", "Spin–orbit coupling, which is left out, narrows the least direct gap by 0.21 eV, and may move the onsets by as much. The Abbe number would be lower, with the edge so near to blue light.", "The remaining notes are on the crystal's structure and ground state.", "Its volume ends 7% smaller than in the measured structure from which it began, which is beyond the usual error.", "The crystal's relaxation began in space group P2_1 with 14 atoms in the primitive cell, and ended within 0.03 Å of the higher symmetry of space group P2_1/m."]}, "run_times": {"this_property": ["HSE06 single point with band energies (14 atoms, 18 k-points, bands at 5 k-points): 45 s on 32 vCPUs (AMD EPYC).", "r²SCAN+rVV10 single point with independent-particle optics, 2 runs (14 atoms, 24 k-points): 82 s (1 k-point for the optics, 34 empty bands) and 31 min (108 empty bands) on 4 vCPUs (AMD EPYC).", "Together these used 2.6 vCPU-hours."]}}